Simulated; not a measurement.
{"formula": "Y3Mg3PdCuZn", "space_group": "P-6", "property": "plasma frequency and Fermi velocity", "method": {"name": "r²SCAN", "program": "The DFT code and BoltzTraP2 26.3.1", "known_error": "In our tests on 28 metals, its plasma frequencies missed the measured ones by 13% in the median and were mostly too high, most of all in the magnets Fe and FeSn, at 1.7 and 2.6 times the measured."}, "notes": ["BoltzTraP2 interpolated the bands from 312 irreducible k-points. The sums over the Fermi surface are at 300 K, without spin–orbit coupling. The plasma frequency is Drude's, unscreened. All electrons are taken to have one mean free path λ, which isn't calculated. Correlations that make electrons heavier are left out."], "values": {"plasma_frequency_eV": 3.69, "rms_fermi_velocity_1e5_m_per_s": 3.88, "resistivity_times_mean_free_path_1e-16_ohm_m2": 15.6, "lowest_plasma_frequency_eV": 3.13, "highest_plasma_frequency_eV": 4.62, "resistivity_times_mean_free_path_along_best_axis_1e-16_ohm_m2": 9.43, "resistivity_times_mean_free_path_along_worst_axis_1e-16_ohm_m2": 23.3}, "structure": {"cell": {"a": 7.545, "c": 3.997}, "sites": [["Y", "3j", 0.3233, 0.0741, 0], ["Mg", "3k", 0.0914, 0.6632, 0.5], ["Pd", "1b", 0, 0, 0.5], ["Cu", "1c", "1/3", "2/3", 0], ["Zn", "1f", "2/3", "1/3", 0.5]], "relaxed_in": "r²SCAN", "starting_structure": "a calculated one from the Open Quantum Materials Database"}, "ground_state": {"method": "r²SCAN", "program": "dft", "energy_above_hull_meV_per_atom": 3, "magnetic_order": "none"}, "notes_on_the_results": {"notes": ["The plasma frequency is 3.13 eV in the ab plane and 4.62 along c, with a root mean square of 3.69. On their own k-mesh, these sums have 0.76 states per eV and atom at the Fermi level.", "The resistivity times λ is 23.3 × 10⁻¹⁶ Ω m² in the ab plane and 9.43 along c, with a harmonic mean of 15.6."]}, "run_times": {"this_property": ["r²SCAN single point with band energies (9 atoms, 270 k-points, bands at 56 k-points): 32 s on 4 vCPUs (AMD EPYC).", "r²SCAN single point with band energies, 4 runs (9 atoms, 270 k-points): from 15 s (bands at 126 k-points) to 22 s (bands at 320 k-points) on 16 vCPUs (AMD EPYC), summing to 76 s.", "BoltzTraP2, band interpolation and Boltzmann transport, 3 runs (9 atoms, 6 bands): from 4 s (56 irreducible k-points) to 5 s (312 irreducible k-points) on 4 vCPUs, summing to 14 s.", "Together these used 23 vCPU-minutes."]}}